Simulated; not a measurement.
{"formula": "Sc4Pt5Al", "space_group": "P4/mmm", "property": "relaxed structure and formation energy", "method": {"name": "r²SCAN", "program": "our DFT code", "known_error": "On alloys and other crystals with few anions or none in our tests, it missed measured formation enthalpies by 0.05 eV per atom and volumes by 1.5% on average. Its competing phases and elements may have used any of our builds. Put on one zero, their energies agreed within 0.13 meV per atom in nine of ten, but about one magnetic run in fifty ended in another state."}, "notes": ["A learned potential took the relaxation's first steps, and DFT finished it. No distortion of lower symmetry was looked for, except any that an order of spins or orbitals brings, so the crystal may be unstable against one.", "The values with spin–orbit coupling rest on a further run, with no atom moved. All the others leave it out. In our tests on six compounds, our DFT code and VASP differed by 0.01 eV per atom on average in the coupling's effect on the formation energy.", "The hull is built from a list of measured and predicted phases of these elements, in the same method. Most of those were relaxed by a learned potential and then loosely by DFT, which in a few left the potential's cell as it was.", "In our tests the cohesive energies of 22 transition metals missed by 0.4 eV per atom on average, and a compound carries its elements' errors in proportion.", "The states at the Fermi level are averaged over about 0.1 eV.", "A label such as Sc1 counts that element's sites, in the structure's order.", "The formation energy is relative to hcp Sc (ferromagnetic in r²SCAN, unlike the real metal; the moments lower that metal by about 40 meV per Sc atom), fcc Pt and fcc Al.", "Our list of phases has no other structure of this formula, so none was compared."], "values": {"formation_energy_eV_per_atom": -1.243, "energy_above_hull_meV_per_atom": 53, "cohesive_energy_eV_per_atom": 6.05, "band_gap_eV": 0.0, "states_at_fermi_level_per_eV_per_atom": 0.42, "unenhanced_sommerfeld_coefficient_mJ_per_K2_per_mol_of_atoms": 0.98, "density_g_per_cm3": 11.51, "volume_Å3_per_atom": 17.06, "magnetic_order": "none", "formation_energy_with_spin_orbit_eV_per_atom": -1.215, "band_gap_with_spin_orbit_eV": 0.0, "states_at_fermi_level_with_spin_orbit_per_eV_per_atom": 0.39, "dimensions_of_bonding": 3, "is_polar": false, "nearest_neighbours_Å": {"Pt–Al": 2.7, "Sc–Pt": 2.82}, "neighbours": {"Sc1": "8 Pt (4 at 2.84 and 4 at 2.86 Å) and 6 Sc (4 at 3.25, 1 at 3.34 and 1 at 3.36 Å)", "Sc2": "8 Pt (4 at 2.82 and 4 at 2.83 Å), 1 Al at 3.08 Å and 5 Sc (4 at 3.25 and 1 at 3.34 Å)", "Pt1": "8 Sc at 2.84 Å and 4 Pt at 3.25 Å", "Pt2": "8 Sc (4 at 2.82 and 4 at 2.86 Å) and 5 Pt (4 at 3.25 and 1 at 3.29 Å)", "Pt3": "4 Al at 2.70 Å, 4 Sc at 2.83 Å and 6 Pt (1 at 2.84, 4 at 3.25 and 1 at 3.29 Å)", "Al": "8 Pt at 2.70 Å and 2 Sc at 3.08 Å"}, "shortest_distances_of_other_pairs_Å": {"Al–Al": 3.25}, "lowest_mixture_of_other_formulas": [{"formula": "ScPt", "space_group": "Cmcm", "share_of_atoms": 0.7, "formation_energy_eV_per_atom": -1.32, "structure_is_from": "OQMD"}, {"formula": "ScPt3Al2", "space_group": "P6_3/mmc", "share_of_atoms": 0.3, "formation_energy_eV_per_atom": -1.243, "structure_is_by_analogy": true}], "energy_above_that_mixture_meV_per_atom": 53}, "structure": {"cell": {"a": 3.246, "c": 16.192}, "sites": [["Sc", "2g", 0, 0, 0.1037], ["Sc", "2g", 0, 0, 0.3099], ["Pt", "1c", 0.5, 0.5, 0], ["Pt", "2h", 0.5, 0.5, 0.2092], ["Pt", "2h", 0.5, 0.5, 0.4122], ["Al", "1b", 0, 0, 0.5]], "relaxed_in": "r²SCAN", "before_relaxation": {"source": "a calculated one from the Alexandria database", "space_group": "P4/mmm", "cell": {"a": 3.243, "c": 16.45}, "sites": [["Sc", "2g", 0, 0, 0.104], ["Sc", "2g", 0, 0, 0.3107], ["Pt", "1c", 0.5, 0.5, 0], ["Pt", "2h", 0.5, 0.5, 0.2086], ["Pt", "2h", 0.5, 0.5, 0.4122], ["Al", "1b", 0, 0, 0.5]]}}, "notes_on_the_results": {"notes": ["The ScPt in the mixture lies 15 meV per atom below a measured form, which is in space group Pm-3m (COD 1523662).", "The relaxed crystal is itself among the listed phases, one from Alexandria.", "No lower state came from starting with parallel spins."]}, "run_times": {"relaxation_and_ground_state": ["The learned potential PET-MAD, first guess at the structure, which DFT may not use (10 atoms): 14 s on 4 vCPUs (AMD EPYC).", "Our DFT code, r²SCAN single point, 5 runs (10 atoms): from 11 s (50 k-points, spin-polarised) to 21 s (256 k-points, spin-polarised, light settings) on 4 vCPUs (AMD EPYC), summing to 81 s.", "Our DFT code, r²SCAN relaxation, 2 runs (10 atoms): 9 s (484 k-points, 4 steps) and 11 s (256 k-points, 6 steps) on 16 vCPUs (AMD EPYC).", "Our DFT code, r²SCAN single point with band energies (10 atoms, 288 k-points, bands at 141 k-points): 10 s on 16 vCPUs (AMD EPYC).", "Our DFT code, r²SCAN single point with density of states (10 atoms, 100 k-points, 800-point k-mesh for the density of states): 19 s on 4 vCPUs (AMD EPYC).", "Our DFT code, r²SCAN+SOC single point with density of states (10 atoms, 100 k-points, 800-point k-mesh for the density of states): 20 s on 16 vCPUs (AMD EPYC).", "Together these used 21 vCPU-minutes."]}}